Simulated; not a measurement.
{"material": "amorphous La₀.₈Si₀.₂O₁.₆ on 4H-SiC", "family": "amorphous insulators on GaN and silicon carbide", "design": {"channel": "4H-SiC", "host": "La", "guest": "Si", "share": 0.2, "nitrogen": 0}, "what": "one periodic stack of amorphous La₀.₈Si₀.₂O₁.₆ and 4H-SiC(0001), with two interfaces", "formula": "La28C120H24O68Si127", "method": "Quenched from the melt with the learned potential PET-MAD, and partly relaxed in r²SCAN with the channel's inner planes held. The barriers use this stack's line-up, HSE06 edges for the channel, and dielectric-dependent PBE0 edges for the vibrating glass. The channel is two mirrored halves, whose backs are capped with hydrogen and face each other across a gap.", "check_against_measurements": {"summary": "Barriers for holes were compared with 18 photoemission values from three groups, mostly of simple oxides on GaN. A change of insulator within one group's values was 0.63 eV off, against 1.03 eV for predicting no change, but among the metal oxides alone it was hardly better than predicting no change. Barriers for electrons failed the same check (1.6 eV off, no better than no change), and oxynitrides, the interface's own dipole and the other properties are unchecked.", "properties": {"barrier for holes": {"bar": "missed, with an error in a change of 0.63 eV, where 0.5 was allowed and predicting no change gives 1.03", "least_change_taken_as_resolved": "0.65 eV"}}, "failed": {"barrier for electrons": "an error in a change of 1.63 eV, against a bar of 0.50 and 1.60 for predicting no change"}}, "known_limit": "Against 12 measured cases on GaN and SiC, ten of this method's conduction edges were within about 0.8 eV, as often high as low. MgO's was about 3 eV too low, and that of an oxide of Al and Ti 1.5 eV too high. So a change in the barrier for electrons between insulators was no better than predicting none.", "caveats": ["By our own rule, a cell is partly crystallised if its cations' strongest Bragg peak is over half a perfect crystal's. Glassy ones have 0.15 to 0.4 of it, and some lie between.", "The hybrid's gaps of these glasses can miss those of real films by about 2 eV either way. Silica's is 9.9 eV against a measured 8.9 (Afanas'ev and Stesmans, 2000), and MgO's barriers on GaN are 2.3 eV for holes and 0.1 for electrons, against a measured 1.2 and 2.8 (Supardan and colleagues, 2019)."], "quench_ps": 13.8, "partly_crystallised": false, "strongest_bragg_peak_of_the_cations": 0.305, "barriers_ev": {"electrons": 1.237, "holes": 1.459}, "r2scan_gap_at_one_k_point_ev": 1.177, "largest_force_left_ev_angstrom": 0.707, "structure_from_learned_potential": {"lattice_angstrom": [[9.228, 5.328, 0.0], [-9.228, 5.328, 0.0], [0.0, 0.0, 46.436]], "sites_fractional": [["Si", 0.0022, 0.5092, 0.5897], ["Si", 0.1741, 0.8364, 0.5892], ["Si", 0.0036, 0.0014, 0.5916], ["Si", 0.1647, 0.3379, 0.5914], ["Si", 0.3358, 0.6696, 0.5891], ["Si", 0.335, 0.1704, 0.5911], ["Si", 0.5004, 0.5017, 0.5892], ["Si", 0.6694, 0.8364, 0.5886], ["Si", 0.5034, 0.0035, 0.5877], ["Si", 0.6703, 0.3361, 0.5917], ["Si", 0.8309, 0.6661, 0.5885], ["Si", 0.8362, 0.1692, 0.5927], ["C", 0.1713, 0.6707, 0.5757], ["C", 0.3358, 0.0044, 0.5761], ["C", 0.1675, 0.1699, 0.5776], ["C", 0.3338, 0.5019, 0.5772], ["C", 0.5028, 0.8357, 0.5759], ["C", 0.5025, 0.3355, 0.5774], ["C", 0.6667, 0.6687, 0.5754], ["C", 0.8372, 0.003, 0.5777], ["C", 0.6704, 0.1698, 0.5773], ["C", 0.8323, 0.5016, 0.5763], ["C", 0.003, 0.8332, 0.5779], ["C", 0.999, 0.3375, 0.5775], ["Si", 0.1673, 0.6672, 0.5354], ["Si", 0.3334, 0.0009, 0.5355], ["Si", 0.1665, 0.1673, 0.5365], ["Si", 0.333, 0.5, 0.536], ["Si", 0.5005, 0.8335, 0.5352], ["Si", 0.5004, 0.3335, 0.5363], ["Si", 0.6664, 0.6668, 0.5351], ["Si", 0.8344, 0.0012, 0.5363], ["Si", 0.6679, 0.1677, 0.5362], ["Si", 0.8327, 0.4997, 0.5358], ["Si", 0.0008, 0.8334, 0.5361], ["Si", 0.9994, 0.3336, 0.5365], ["C", 0.1667, 0.5, 0.5225], ["C", 0.3333, 0.8333, 0.5225], ["C", 0.1667, 1.0, 0.5225], ["C", 0.3333, 0.3333, 0.5225], ["C", 0.5, 0.6667, 0.5225], ["C", 0.5, 0.1667, 0.5225], ["C", 0.6667, 0.5, 0.5225], ["C", 0.8333, 0.8333, 0.5225], ["C", 0.6667, 1.0, 0.5225], ["C", 0.8333, 0.3333, 0.5225], ["C", 0.0, 0.6667, 0.5225], ["C", 0.0, 0.1667, 0.5225], ["Si", 0.1667, 0.5, 0.4817], ["Si", 0.3333, 0.8333, 0.4817], ["Si", 0.1667, 1.0, 0.4817], ["Si", 0.3333, 0.3333, 0.4817], ["Si", 0.5, 0.6667, 0.4817], ["Si", 0.5, 0.1667, 0.4817], ["Si", 0.6667, 0.5, 0.4817], ["Si", 0.8333, 0.8333, 0.4817], ["Si", 0.6667, 1.0, 0.4817], ["Si", 0.8333, 0.3333, 0.4817], ["Si", 0.0, 0.6667, 0.4817], ["Si", 0.0, 0.1667, 0.4817], ["C", 0.1667, 0.6667, 0.4681], ["C", 0.3333, 0.0, 0.4681], ["C", 0.1667, 0.1667, 0.4681], ["C", 0.3333, 0.5, 0.4681], ["C", 0.5, 0.8333, 0.4681], ["C", 0.5, 0.3333, 0.4681], ["C", 0.6667, 0.6667, 0.4681], ["C", 0.8333, 0.0, 0.4681], ["C", 0.6667, 0.1667, 0.4681], ["C", 0.8333, 0.5, 0.4681], ["C", 0.0, 0.8333, 0.4681], ["C", 0.0, 0.3333, 0.4681], ["Si", 0.1667, 0.6667, 0.4275], ["Si", 0.3333, 0.0, 0.4275], ["Si", 0.1667, 0.1667, 0.4275], ["Si", 0.3333, 0.5, 0.4275], ["Si", 0.5, 0.8333, 0.4275], ["Si", 0.5, 0.3333, 0.4275], ["Si", 0.6667, 0.6667, 0.4275], ["Si", 0.8333, 0.0, 0.4275], ["Si", 0.6667, 0.1667, 0.4275], ["Si", 0.8333, 0.5, 0.4275], ["Si", 0.0, 0.8333, 0.4275], ["Si", 0.0, 0.3333, 0.4275], ["C", 1.0, 0.5, 0.414], ["C", 0.1667, 0.8333, 0.414], ["C", 0.0, 0.0, 0.414], ["C", 0.1667, 0.3333, 0.414], ["C", 0.3333, 0.6667, 0.414], ["C", 0.3333, 0.1667, 0.414], ["C", 0.5, 0.5, 0.414], ["C", 0.6667, 0.8333, 0.414], ["C", 0.5, 1.0, 0.414], ["C", 0.6667, 0.3333, 0.414], ["C", 0.8333, 0.6667, 0.414], ["C", 0.8333, 0.1667, 0.414], ["Si", 1.0, 0.5, 0.3733], ["Si", 0.1667, 0.8333, 0.3733], ["Si", 0.0, 0.0, 0.3733], ["Si", 0.1667, 0.3333, 0.3733], ["Si", 0.3333, 0.6667, 0.3733], ["Si", 0.3333, 0.1667, 0.3733], ["Si", 0.5, 0.5, 0.3733], ["Si", 0.6667, 0.8333, 0.3733], ["Si", 0.5, 1.0, 0.3733], ["Si", 0.6667, 0.3333, 0.3733], ["Si", 0.8333, 0.6667, 0.3733], ["Si", 0.8333, 0.1667, 0.3733], ["C", 0.1667, 0.6667, 0.3597], ["C", 0.3333, 0.0, 0.3597], ["C", 0.1667, 0.1667, 0.3597], ["C", 0.3333, 0.5, 0.3597], ["C", 0.5, 0.8333, 0.3597], ["C", 0.5, 0.3333, 0.3597], ["C", 0.6667, 0.6667, 0.3597], ["C", 0.8333, 0.0, 0.3597], ["C", 0.6667, 0.1667, 0.3597], ["C", 0.8333, 0.5, 0.3597], ["C", 0.0, 0.8333, 0.3597], ["C", 0.0, 0.3333, 0.3597], ["H", 0.1667, 0.6667, 0.3366], ["H", 0.3333, 0.0, 0.3366], ["H", 0.1667, 0.1667, 0.3366], ["H", 0.3333, 0.5, 0.3366], ["H", 0.5, 0.8333, 0.3366], ["H", 0.5, 0.3333, 0.3366], ["H", 0.6667, 0.6667, 0.3366], ["H", 0.8333, 0.0, 0.3366], ["H", 0.6667, 0.1667, 0.3366], ["H", 0.8333, 0.5, 0.3366], ["H", 0.0, 0.8333, 0.3366], ["H", 0.0, 0.3333, 0.3366], ["Si", 0.9965, 0.5005, 0.9993], ["Si", 0.1675, 0.84, 0.0004], ["Si", 0.9967, 0.9985, 0.001], ["Si", 0.1617, 0.332, 0.0017], ["Si", 0.3302, 0.6693, 0.9969], ["Si", 0.3319, 0.1692, 0.0055], ["Si", 0.498, 0.5019, 0.9976], ["Si", 0.6644, 0.8306, 0.9977], ["Si", 0.5017, 0.0008, 0.9997], ["Si", 0.6635, 0.3323, 0.9984], ["Si", 0.8355, 0.6651, 0.9994], ["Si", 0.8319, 0.1658, 0.0017], ["C", 0.1653, 0.6693, 0.0124], ["C", 0.336, 0.002, 0.0147], ["C", 0.1623, 0.166, 0.0149], ["C", 0.3303, 0.5011, 0.0119], ["C", 0.4982, 0.8318, 0.0124], ["C", 0.5006, 0.3379, 0.0135], ["C", 0.6661, 0.6659, 0.0123], ["C", 0.83, 0.9976, 0.0137], ["C", 0.6663, 0.1675, 0.0134], ["C", 0.83, 0.4973, 0.0135], ["C", 0.9993, 0.835, 0.0138], ["C", 0.9978, 0.3342, 0.0143], ["Si", 0.1667, 0.6671, 0.0535], ["Si", 0.334, 0.0001, 0.0549], ["Si", 0.166, 0.1664, 0.0553], ["Si", 0.3333, 0.5011, 0.0535], ["Si", 0.4996, 0.8325, 0.0535], ["Si", 0.5008, 0.3349, 0.0543], ["Si", 0.6663, 0.6664, 0.0533], ["Si", 0.8321, 0.9987, 0.0543], ["Si", 0.6667, 0.167, 0.0542], ["Si", 0.8324, 0.4993, 0.0539], ["Si", 0.9995, 0.8333, 0.0543], ["Si", 0.9995, 0.3339, 0.0546], ["C", 0.1667, 0.5, 0.0677], ["C", 0.3333, 0.8333, 0.0677], ["C", 0.1667, 1.0, 0.0677], ["C", 0.3333, 0.3333, 0.0677], ["C", 0.5, 0.6667, 0.0677], ["C", 0.5, 0.1667, 0.0677], ["C", 0.6667, 0.5, 0.0677], ["C", 0.8333, 0.8333, 0.0677], ["C", 0.6667, 1.0, 0.0677], ["C", 0.8333, 0.3333, 0.0677], ["C", 0.0, 0.6667, 0.0677], ["C", 0.0, 0.1667, 0.0677], ["Si", 0.1667, 0.5, 0.1084], ["Si", 0.3333, 0.8333, 0.1084], ["Si", 0.1667, 1.0, 0.1084], ["Si", 0.3333, 0.3333, 0.1084], ["Si", 0.5, 0.6667, 0.1084], ["Si", 0.5, 0.1667, 0.1084], ["Si", 0.6667, 0.5, 0.1084], ["Si", 0.8333, 0.8333, 0.1084], ["Si", 0.6667, 1.0, 0.1084], ["Si", 0.8333, 0.3333, 0.1084], ["Si", 0.0, 0.6667, 0.1084], ["Si", 0.0, 0.1667, 0.1084], ["C", 0.1667, 0.6667, 0.122], ["C", 0.3333, 0.0, 0.122], ["C", 0.1667, 0.1667, 0.122], ["C", 0.3333, 0.5, 0.122], ["C", 0.5, 0.8333, 0.122], ["C", 0.5, 0.3333, 0.122], ["C", 0.6667, 0.6667, 0.122], ["C", 0.8333, 0.0, 0.122], ["C", 0.6667, 0.1667, 0.122], ["C", 0.8333, 0.5, 0.122], ["C", 0.0, 0.8333, 0.122], ["C", 0.0, 0.3333, 0.122], ["Si", 0.1667, 0.6667, 0.1627], ["Si", 0.3333, 0.0, 0.1627], ["Si", 0.1667, 0.1667, 0.1627], ["Si", 0.3333, 0.5, 0.1627], ["Si", 0.5, 0.8333, 0.1627], ["Si", 0.5, 0.3333, 0.1627], ["Si", 0.6667, 0.6667, 0.1627], ["Si", 0.8333, 0.0, 0.1627], ["Si", 0.6667, 0.1667, 0.1627], ["Si", 0.8333, 0.5, 0.1627], ["Si", 0.0, 0.8333, 0.1627], ["Si", 0.0, 0.3333, 0.1627], ["C", 1.0, 0.5, 0.1761], ["C", 0.1667, 0.8333, 0.1761], ["C", 0.0, 0.0, 0.1761], ["C", 0.1667, 0.3333, 0.1761], ["C", 0.3333, 0.6667, 0.1761], ["C", 0.3333, 0.1667, 0.1761], ["C", 0.5, 0.5, 0.1761], ["C", 0.6667, 0.8333, 0.1761], ["C", 0.5, 1.0, 0.1761], ["C", 0.6667, 0.3333, 0.1761], ["C", 0.8333, 0.6667, 0.1761], ["C", 0.8333, 0.1667, 0.1761], ["Si", 1.0, 0.5, 0.2169], ["Si", 0.1667, 0.8333, 0.2169], ["Si", 0.0, 0.0, 0.2169], ["Si", 0.1667, 0.3333, 0.2169], ["Si", 0.3333, 0.6667, 0.2169], ["Si", 0.3333, 0.1667, 0.2169], ["Si", 0.5, 0.5, 0.2169], ["Si", 0.6667, 0.8333, 0.2169], ["Si", 0.5, 1.0, 0.2169], ["Si", 0.6667, 0.3333, 0.2169], ["Si", 0.8333, 0.6667, 0.2169], ["Si", 0.8333, 0.1667, 0.2169], ["C", 0.1667, 0.6667, 0.2305], ["C", 0.3333, 0.0, 0.2305], ["C", 0.1667, 0.1667, 0.2305], ["C", 0.3333, 0.5, 0.2305], ["C", 0.5, 0.8333, 0.2305], ["C", 0.5, 0.3333, 0.2305], ["C", 0.6667, 0.6667, 0.2305], ["C", 0.8333, 0.0, 0.2305], ["C", 0.6667, 0.1667, 0.2305], ["C", 0.8333, 0.5, 0.2305], ["C", 0.0, 0.8333, 0.2305], ["C", 0.0, 0.3333, 0.2305], ["H", 0.1667, 0.6667, 0.2535], ["H", 0.3333, 0.0, 0.2535], ["H", 0.1667, 0.1667, 0.2535], ["H", 0.3333, 0.5, 0.2535], ["H", 0.5, 0.8333, 0.2535], ["H", 0.5, 0.3333, 0.2535], ["H", 0.6667, 0.6667, 0.2535], ["H", 0.8333, 0.0, 0.2535], ["H", 0.6667, 0.1667, 0.2535], ["H", 0.8333, 0.5, 0.2535], ["H", 0.0, 0.8333, 0.2535], ["H", 0.0, 0.3333, 0.2535], ["Si", 0.6948, 0.6457, 0.7681], ["O", 0.2261, 0.205, 0.7316], ["O", 0.9816, 0.1738, 0.9185], ["La", 0.2984, 0.4727, 0.928], ["La", 0.3508, 0.0409, 0.7803], ["La", 0.1065, 0.3403, 0.7316], ["Si", 0.6556, 0.1285, 0.8652], ["O", 0.2035, 0.8422, 0.6257], ["O", 0.3646, 0.7073, 0.8925], ["O", 0.6324, 0.8617, 0.7162], ["O", 0.0013, 0.0219, 0.9654], ["O", 0.4896, 0.9852, 0.6235], ["O", 0.1805, 0.1069, 0.795], ["O", 0.1422, 0.8663, 0.7512], ["O", 0.7033, 0.1778, 0.7777], ["O", 0.2165, 0.8561, 0.8142], ["La", 0.7616, 0.0008, 0.6745], ["La", 0.5368, 0.8861, 0.9255], ["O", 0.9929, 0.4946, 0.9646], ["O", 0.5014, 0.5494, 0.8986], ["O", 0.7685, 0.5756, 0.7885], ["La", 0.5119, 0.6117, 0.7114], ["O", 0.8565, 0.6674, 0.9652], ["La", 0.6549, 0.9371, 0.7638], ["O", 0.5381, 0.6327, 0.7743], ["La", 0.7452, 0.453, 0.8307], ["Si", 0.3496, 0.8383, 0.6379], ["O", 0.3827, 0.8723, 0.6711], ["La", 0.9294, 0.3839, 0.6601], ["O", 0.8353, 0.1647, 0.6278], ["La", 0.0041, 0.9633, 0.7346], ["O", 0.3395, 0.1706, 0.6261], ["O", 0.8287, 0.2243, 0.8578], ["O", 0.3179, 0.9317, 0.9108], ["La", 0.3341, 0.3632, 0.8043], ["O", 0.4021, 0.8525, 0.7637], ["La", 0.8175, 0.3359, 0.9272], ["O", 0.9507, 0.7782, 0.907], ["O", 0.8041, 0.6664, 0.6245], ["La", 0.116, 0.7003, 0.9292], ["O", 0.717, 0.4499, 0.9013], ["O", 0.8669, 0.9952, 0.8244], ["La", 0.546, 0.7064, 0.8592], ["O", 0.5013, 0.0074, 0.9649], ["Si", 0.3355, 0.1757, 0.7119], ["La", 0.1598, 0.1854, 0.6581], ["La", 0.517, 0.1781, 0.6607], ["O", 0.4508, 0.1497, 0.73], ["O", 0.5152, 0.4694, 0.8401], ["La", 0.3203, 0.8778, 0.8605], ["O", 0.4167, 0.3122, 0.6896], ["O", 0.5754, 0.9609, 0.8539], ["O", 0.3412, 0.6935, 0.6247], ["O", 0.0087, 0.9915, 0.6266], ["La", 0.4865, 0.3363, 0.8826], ["O", 0.2817, 0.5804, 0.7199], ["O", 0.7127, 0.8573, 0.8952], ["O", 0.6646, 0.8292, 0.9627], ["O", 0.5063, 0.3014, 0.7851], ["Si", 0.98, 0.7696, 0.8733], ["O", 0.6482, 0.3175, 0.9638], ["Si", 0.6575, 0.6677, 0.6373], ["O", 0.8438, 0.6902, 0.8511], ["La", 0.9939, 0.8819, 0.8098], ["La", 0.2604, 0.7935, 0.7165], ["O", 0.0697, 0.472, 0.9101], ["O", 0.4905, 0.5007, 0.9628], ["O", 0.1248, 0.2896, 0.8423], ["La", 0.1076, 0.4815, 0.8614], ["O", 0.0739, 0.9353, 0.8605], ["O", 0.666, 0.8177, 0.6248], ["O", 0.0046, 0.5422, 0.6237], ["La", 0.9384, 0.2267, 0.8045], ["La", 0.2104, 0.654, 0.7913], ["O", 0.012, 0.2495, 0.6853], ["O", 0.1367, 0.3023, 0.9662], ["O", 0.1613, 0.3465, 0.6261], ["O", 0.038, 0.6467, 0.6896], ["O", 0.3169, 0.654, 0.8329], ["Si", 0.9908, 0.1584, 0.952], ["O", 0.3104, 0.2556, 0.9168], ["O", 0.3264, 0.671, 0.9616], ["O", 0.6778, 0.3344, 0.6268], ["La", 0.7165, 0.6655, 0.928], ["O", 0.8497, 0.1642, 0.9659], ["O", 0.9232, 0.1207, 0.7532], ["La", 0.9342, 0.0562, 0.8731], ["O", 0.9746, 0.4761, 0.818], ["O", 0.6794, 0.569, 0.7366], ["La", 0.9972, 0.7896, 0.6613], ["O", 0.9464, 0.9521, 0.6859], ["O", 0.6355, 0.1246, 0.9006], ["La", 0.356, 0.103, 0.9435], ["O", 0.8126, 0.82, 0.7677], ["O", 0.6735, 0.6861, 0.671], ["O", 0.1592, 0.4099, 0.7799], ["O", 0.0792, 0.6922, 0.8726], ["O", 0.5168, 0.5238, 0.6249], ["O", 0.7162, 0.2002, 0.6834], ["La", 0.669, 0.339, 0.7522], ["O", 0.5685, 0.2037, 0.8507], ["O", 0.181, 0.8713, 0.9661], ["O", 0.2393, 0.0307, 0.692]]}, "structure_after_r2scan": {"lattice_angstrom": [[9.228, 5.328, 0.0], [-9.228, 5.328, 0.0], [0.0, 0.0, 46.436]], "sites_fractional": [["Si", 0.9992, 0.5071, 0.5903], ["Si", 0.1688, 0.8344, 0.5891], ["Si", 0.997, 0.9967, 0.5914], ["Si", 0.1628, 0.334, 0.5925], ["Si", 0.3331, 0.6691, 0.5898], ["Si", 0.3378, 0.1685, 0.5908], ["Si", 0.5001, 0.5008, 0.5896], ["Si", 0.6673, 0.834, 0.5887], ["Si", 0.5008, 0.0009, 0.5878], ["Si", 0.6696, 0.335, 0.5912], ["Si", 0.8306, 0.6645, 0.588], ["Si", 0.832, 0.1638, 0.5923], ["C", 0.1682, 0.6687, 0.5759], ["C", 0.3336, 0.0012, 0.5759], ["C", 0.1664, 0.1667, 0.5784], ["C", 0.3319, 0.5004, 0.5781], ["C", 0.5009, 0.8334, 0.576], ["C", 0.502, 0.3355, 0.5771], ["C", 0.6655, 0.6671, 0.5753], ["C", 0.8336, 0.9997, 0.5769], ["C", 0.6676, 0.1672, 0.577], ["C", 0.8319, 0.5005, 0.5759], ["C", 0.0004, 0.832, 0.5772], ["C", 0.9977, 0.3351, 0.5781], ["Si", 0.1669, 0.6667, 0.5357], ["Si", 0.3331, 0.0004, 0.5356], ["Si", 0.1665, 0.1669, 0.5369], ["Si", 0.3326, 0.4998, 0.5365], ["Si", 0.5003, 0.8331, 0.5355], ["Si", 0.5005, 0.3338, 0.5363], ["Si", 0.6663, 0.6665, 0.5352], ["Si", 0.8337, 0.0006, 0.5362], ["Si", 0.6674, 0.1672, 0.5362], ["Si", 0.8328, 0.4995, 0.5357], ["Si", 0.0005, 0.8333, 0.536], ["Si", 0.9993, 0.3334, 0.5369], ["C", 0.1667, 0.5, 0.5225], ["C", 0.3333, 0.8333, 0.5225], ["C", 0.1667, 1.0, 0.5225], ["C", 0.3333, 0.3333, 0.5225], ["C", 0.5, 0.6667, 0.5225], ["C", 0.5, 0.1667, 0.5225], ["C", 0.6667, 0.5, 0.5225], ["C", 0.8333, 0.8333, 0.5225], ["C", 0.6667, 1.0, 0.5225], ["C", 0.8333, 0.3333, 0.5225], ["C", 0.0, 0.6667, 0.5225], ["C", 0.0, 0.1667, 0.5225], ["Si", 0.1667, 0.5, 0.4817], ["Si", 0.3333, 0.8333, 0.4817], ["Si", 0.1667, 1.0, 0.4817], ["Si", 0.3333, 0.3333, 0.4817], ["Si", 0.5, 0.6667, 0.4817], ["Si", 0.5, 0.1667, 0.4817], ["Si", 0.6667, 0.5, 0.4817], ["Si", 0.8333, 0.8333, 0.4817], ["Si", 0.6667, 1.0, 0.4817], ["Si", 0.8333, 0.3333, 0.4817], ["Si", 0.0, 0.6667, 0.4817], ["Si", 0.0, 0.1667, 0.4817], ["C", 0.1667, 0.6667, 0.4681], ["C", 0.3333, 0.0, 0.4681], ["C", 0.1667, 0.1667, 0.4681], ["C", 0.3333, 0.5, 0.4681], ["C", 0.5, 0.8333, 0.4681], ["C", 0.5, 0.3333, 0.4681], ["C", 0.6667, 0.6667, 0.4681], ["C", 0.8333, 0.0, 0.4681], ["C", 0.6667, 0.1667, 0.4681], ["C", 0.8333, 0.5, 0.4681], ["C", 0.0, 0.8333, 0.4681], ["C", 0.0, 0.3333, 0.4681], ["Si", 0.1667, 0.6667, 0.4275], ["Si", 0.3333, 0.0, 0.4275], ["Si", 0.1667, 0.1667, 0.4275], ["Si", 0.3333, 0.5, 0.4275], ["Si", 0.5, 0.8333, 0.4275], ["Si", 0.5, 0.3333, 0.4275], ["Si", 0.6667, 0.6667, 0.4275], ["Si", 0.8333, 0.0, 0.4275], ["Si", 0.6667, 0.1667, 0.4275], ["Si", 0.8333, 0.5, 0.4275], ["Si", 0.0, 0.8333, 0.4275], ["Si", 0.0, 0.3333, 0.4275], ["C", 1.0, 0.5, 0.414], ["C", 0.1667, 0.8333, 0.414], ["C", 0.0, 0.0, 0.414], ["C", 0.1667, 0.3333, 0.414], ["C", 0.3333, 0.6667, 0.414], ["C", 0.3333, 0.1667, 0.414], ["C", 0.5, 0.5, 0.414], ["C", 0.6667, 0.8333, 0.414], ["C", 0.5, 1.0, 0.414], ["C", 0.6667, 0.3333, 0.414], ["C", 0.8333, 0.6667, 0.414], ["C", 0.8333, 0.1667, 0.414], ["Si", 1.0, 0.5, 0.3733], ["Si", 0.1667, 0.8333, 0.3733], ["Si", 0.0, 0.0, 0.3733], ["Si", 0.1667, 0.3333, 0.3733], ["Si", 0.3333, 0.6667, 0.3733], ["Si", 0.3333, 0.1667, 0.3733], ["Si", 0.5, 0.5, 0.3733], ["Si", 0.6667, 0.8333, 0.3733], ["Si", 0.5, 1.0, 0.3733], ["Si", 0.6667, 0.3333, 0.3733], ["Si", 0.8333, 0.6667, 0.3733], ["Si", 0.8333, 0.1667, 0.3733], ["C", 0.1667, 0.6667, 0.3597], ["C", 0.3333, 0.0, 0.3597], ["C", 0.1667, 0.1667, 0.3597], ["C", 0.3333, 0.5, 0.3597], ["C", 0.5, 0.8333, 0.3597], ["C", 0.5, 0.3333, 0.3597], ["C", 0.6667, 0.6667, 0.3597], ["C", 0.8333, 0.0, 0.3597], ["C", 0.6667, 0.1667, 0.3597], ["C", 0.8333, 0.5, 0.3597], ["C", 0.0, 0.8333, 0.3597], ["C", 0.0, 0.3333, 0.3597], ["H", 0.1667, 0.6667, 0.3366], ["H", 0.3333, 0.0, 0.3366], ["H", 0.1667, 0.1667, 0.3366], ["H", 0.3333, 0.5, 0.3366], ["H", 0.5, 0.8333, 0.3366], ["H", 0.5, 0.3333, 0.3366], ["H", 0.6667, 0.6667, 0.3366], ["H", 0.8333, 0.0, 0.3366], ["H", 0.6667, 0.1667, 0.3366], ["H", 0.8333, 0.5, 0.3366], ["H", 0.0, 0.8333, 0.3366], ["H", 0.0, 0.3333, 0.3366], ["Si", 0.9976, 0.5002, 0.9988], ["Si", 0.1645, 0.8348, 0.9999], ["Si", 0.9965, 0.9952, 0.001], ["Si", 0.1631, 0.332, 0.0011], ["Si", 0.331, 0.6675, 0.9968], ["Si", 0.3344, 0.1682, 0.0102], ["Si", 0.4991, 0.5014, 0.9974], ["Si", 0.6655, 0.8289, 0.9976], ["Si", 0.5043, 0.9993, 0.9993], ["Si", 0.6673, 0.3308, 0.9983], ["Si", 0.834, 0.6632, 0.9996], ["Si", 0.8341, 0.1644, 0.0012], ["C", 0.1662, 0.6677, 0.0124], ["C", 0.3354, 0.9998, 0.014], ["C", 0.1643, 0.165, 0.0144], ["C", 0.3312, 0.4995, 0.0119], ["C", 0.4992, 0.8306, 0.0122], ["C", 0.502, 0.336, 0.013], ["C", 0.6656, 0.6643, 0.0126], ["C", 0.8312, 0.9965, 0.0136], ["C", 0.6682, 0.1656, 0.0133], ["C", 0.8311, 0.4963, 0.0135], ["C", 0.9991, 0.8329, 0.0139], ["C", 0.9991, 0.3333, 0.0138], ["Si", 0.1663, 0.6666, 0.0533], ["Si", 0.334, 0.999, 0.0552], ["Si", 0.1653, 0.1663, 0.0556], ["Si", 0.3332, 0.5012, 0.0533], ["Si", 0.5001, 0.8325, 0.0532], ["Si", 0.5019, 0.3353, 0.0548], ["Si", 0.6661, 0.6665, 0.0533], ["Si", 0.8318, 0.9981, 0.0541], ["Si", 0.6678, 0.1667, 0.0539], ["Si", 0.833, 0.4989, 0.0537], ["Si", 0.9989, 0.8324, 0.0542], ["Si", 0.9997, 0.3343, 0.0542], ["C", 0.1667, 0.5, 0.0677], ["C", 0.3333, 0.8333, 0.0677], ["C", 0.1667, 1.0, 0.0677], ["C", 0.3333, 0.3333, 0.0677], ["C", 0.5, 0.6667, 0.0677], ["C", 0.5, 0.1667, 0.0677], ["C", 0.6667, 0.5, 0.0677], ["C", 0.8333, 0.8333, 0.0677], ["C", 0.6667, 1.0, 0.0677], ["C", 0.8333, 0.3333, 0.0677], ["C", 0.0, 0.6667, 0.0677], ["C", 0.0, 0.1667, 0.0677], ["Si", 0.1667, 0.5, 0.1084], ["Si", 0.3333, 0.8333, 0.1084], ["Si", 0.1667, 1.0, 0.1084], ["Si", 0.3333, 0.3333, 0.1084], ["Si", 0.5, 0.6667, 0.1084], ["Si", 0.5, 0.1667, 0.1084], ["Si", 0.6667, 0.5, 0.1084], ["Si", 0.8333, 0.8333, 0.1084], ["Si", 0.6667, 1.0, 0.1084], ["Si", 0.8333, 0.3333, 0.1084], ["Si", 0.0, 0.6667, 0.1084], ["Si", 0.0, 0.1667, 0.1084], ["C", 0.1667, 0.6667, 0.122], ["C", 0.3333, 0.0, 0.122], ["C", 0.1667, 0.1667, 0.122], ["C", 0.3333, 0.5, 0.122], ["C", 0.5, 0.8333, 0.122], ["C", 0.5, 0.3333, 0.122], ["C", 0.6667, 0.6667, 0.122], ["C", 0.8333, 0.0, 0.122], ["C", 0.6667, 0.1667, 0.122], ["C", 0.8333, 0.5, 0.122], ["C", 0.0, 0.8333, 0.122], ["C", 0.0, 0.3333, 0.122], ["Si", 0.1667, 0.6667, 0.1627], ["Si", 0.3333, 0.0, 0.1627], ["Si", 0.1667, 0.1667, 0.1627], ["Si", 0.3333, 0.5, 0.1627], ["Si", 0.5, 0.8333, 0.1627], ["Si", 0.5, 0.3333, 0.1627], ["Si", 0.6667, 0.6667, 0.1627], ["Si", 0.8333, 0.0, 0.1627], ["Si", 0.6667, 0.1667, 0.1627], ["Si", 0.8333, 0.5, 0.1627], ["Si", 0.0, 0.8333, 0.1627], ["Si", 0.0, 0.3333, 0.1627], ["C", 1.0, 0.5, 0.1761], ["C", 0.1667, 0.8333, 0.1761], ["C", 0.0, 0.0, 0.1761], ["C", 0.1667, 0.3333, 0.1761], ["C", 0.3333, 0.6667, 0.1761], ["C", 0.3333, 0.1667, 0.1761], ["C", 0.5, 0.5, 0.1761], ["C", 0.6667, 0.8333, 0.1761], ["C", 0.5, 1.0, 0.1761], ["C", 0.6667, 0.3333, 0.1761], ["C", 0.8333, 0.6667, 0.1761], ["C", 0.8333, 0.1667, 0.1761], ["Si", 1.0, 0.5, 0.2169], ["Si", 0.1667, 0.8333, 0.2169], ["Si", 0.0, 0.0, 0.2169], ["Si", 0.1667, 0.3333, 0.2169], ["Si", 0.3333, 0.6667, 0.2169], ["Si", 0.3333, 0.1667, 0.2169], ["Si", 0.5, 0.5, 0.2169], ["Si", 0.6667, 0.8333, 0.2169], ["Si", 0.5, 1.0, 0.2169], ["Si", 0.6667, 0.3333, 0.2169], ["Si", 0.8333, 0.6667, 0.2169], ["Si", 0.8333, 0.1667, 0.2169], ["C", 0.1667, 0.6667, 0.2305], ["C", 0.3333, 0.0, 0.2305], ["C", 0.1667, 0.1667, 0.2305], ["C", 0.3333, 0.5, 0.2305], ["C", 0.5, 0.8333, 0.2305], ["C", 0.5, 0.3333, 0.2305], ["C", 0.6667, 0.6667, 0.2305], ["C", 0.8333, 0.0, 0.2305], ["C", 0.6667, 0.1667, 0.2305], ["C", 0.8333, 0.5, 0.2305], ["C", 0.0, 0.8333, 0.2305], ["C", 0.0, 0.3333, 0.2305], ["H", 0.1667, 0.6667, 0.2535], ["H", 0.3333, 0.0, 0.2535], ["H", 0.1667, 0.1667, 0.2535], ["H", 0.3333, 0.5, 0.2535], ["H", 0.5, 0.8333, 0.2535], ["H", 0.5, 0.3333, 0.2535], ["H", 0.6667, 0.6667, 0.2535], ["H", 0.8333, 0.0, 0.2535], ["H", 0.6667, 0.1667, 0.2535], ["H", 0.8333, 0.5, 0.2535], ["H", 0.0, 0.8333, 0.2535], ["H", 0.0, 0.3333, 0.2535], ["Si", 0.788, 0.6777, 0.7618], ["O", 0.3215, 0.2962, 0.7341], ["O", 0.986, 0.1599, 0.9177], ["La", 0.3094, 0.4663, 0.9273], ["La", 0.4316, 0.0594, 0.7837], ["La", 0.1338, 0.3612, 0.7287], ["Si", 0.6761, 0.1231, 0.8628], ["O", 0.19, 0.8389, 0.6256], ["O", 0.374, 0.707, 0.8962], ["O", 0.6389, 0.8687, 0.7139], ["O", 0.0058, 0.0194, 0.9654], ["O", 0.4833, 0.9821, 0.6236], ["O", 0.2348, 0.1109, 0.788], ["O", 0.2048, 0.8654, 0.7478], ["O", 0.732, 0.1748, 0.7742], ["O", 0.2574, 0.8736, 0.814], ["La", 0.7947, 0.988, 0.6754], ["La", 0.5551, 0.8914, 0.9252], ["O", 0.9955, 0.4967, 0.9642], ["O", 0.5042, 0.5352, 0.8961], ["O", 0.8551, 0.625, 0.7873], ["La", 0.5552, 0.6005, 0.7144], ["O", 0.8502, 0.6653, 0.9656], ["La", 0.7141, 0.9444, 0.7613], ["O", 0.6277, 0.6638, 0.7651], ["La", 0.752, 0.4517, 0.8238], ["Si", 0.3386, 0.8413, 0.6378], ["O", 0.3596, 0.8821, 0.6709], ["La", 0.9658, 0.3645, 0.658], ["O", 0.8263, 0.1502, 0.6271], ["La", 0.1048, 0.0083, 0.7343], ["O", 0.3535, 0.1683, 0.6257], ["O", 0.8497, 0.212, 0.8553], ["O", 0.3388, 0.9447, 0.9108], ["La", 0.355, 0.358, 0.7989], ["O", 0.4579, 0.8592, 0.7672], ["La", 0.8241, 0.3341, 0.9273], ["O", 0.9605, 0.7565, 0.9063], ["O", 0.808, 0.6634, 0.6238], ["La", 0.1409, 0.6938, 0.9282], ["O", 0.7143, 0.4378, 0.9022], ["O", 0.8976, 0.995, 0.821], ["La", 0.5536, 0.6941, 0.8585], ["O", 0.5021, 0.0056, 0.9646], ["Si", 0.4101, 0.2366, 0.715], ["La", 0.1656, 0.1461, 0.6555], ["La", 0.5486, 0.1817, 0.6614], ["O", 0.4832, 0.1553, 0.7333], ["O", 0.5302, 0.4639, 0.8367], ["La", 0.3392, 0.873, 0.8612], ["O", 0.5385, 0.3678, 0.6963], ["O", 0.5948, 0.9525, 0.8531], ["O", 0.3356, 0.6967, 0.6255], ["O", 0.9877, 0.9796, 0.6263], ["La", 0.4943, 0.3245, 0.88], ["O", 0.3322, 0.5903, 0.7181], ["O", 0.7243, 0.8434, 0.8944], ["O", 0.6676, 0.8268, 0.9627], ["O", 0.5804, 0.3345, 0.7837], ["Si", 0.9939, 0.7571, 0.8724], ["O", 0.6526, 0.3157, 0.9638], ["Si", 0.6655, 0.6679, 0.6369], ["O", 0.8603, 0.682, 0.8498], ["La", 0.0352, 0.8895, 0.8088], ["La", 0.3538, 0.8153, 0.7201], ["O", 0.0766, 0.4615, 0.9097], ["O", 0.4919, 0.4953, 0.9627], ["O", 0.1594, 0.2962, 0.8366], ["La", 0.1143, 0.4658, 0.8602], ["O", 0.0899, 0.9266, 0.861], ["O", 0.6652, 0.8138, 0.6248], ["O", 0.9985, 0.5358, 0.6245], ["La", 0.9685, 0.2312, 0.8019], ["La", 0.2254, 0.6589, 0.7921], ["O", 0.0343, 0.2175, 0.6859], ["O", 0.1397, 0.2992, 0.9655], ["O", 0.1562, 0.3352, 0.6275], ["O", 0.0252, 0.5652, 0.6886], ["O", 0.3295, 0.6547, 0.834], ["Si", 0.9941, 0.1537, 0.9513], ["O", 0.3184, 0.2469, 0.9151], ["O", 0.3267, 0.6659, 0.9615], ["O", 0.6793, 0.335, 0.6259], ["La", 0.7227, 0.6515, 0.9264], ["O", 0.8535, 0.1613, 0.9652], ["O", 0.9778, 0.1417, 0.7518], ["La", 0.9342, 0.034, 0.8723], ["O", 0.9953, 0.4693, 0.8161], ["O", 0.7768, 0.5911, 0.7322], ["La", 0.9726, 0.7164, 0.6668], ["O", 0.9902, 0.9217, 0.6883], ["O", 0.6604, 0.1231, 0.8983], ["La", 0.347, 0.0932, 0.9436], ["O", 0.8965, 0.8526, 0.7606], ["O", 0.697, 0.6925, 0.6705], ["O", 0.1924, 0.4284, 0.777], ["O", 0.0984, 0.6851, 0.8712], ["O", 0.521, 0.5249, 0.6254], ["O", 0.7418, 0.1907, 0.684], ["La", 0.7185, 0.3429, 0.7451], ["O", 0.5857, 0.1932, 0.8474], ["O", 0.1779, 0.8636, 0.9655], ["O", 0.2974, 0.1115, 0.6933]]}, "definitions": "The barrier for holes is the channel's valence edge less the insulator's, and that for electrons is the insulator's conduction edge less the channel's. By our own rule, the glass's valence edge passes over one filled level for every 20 anions, which in oxides usually puts it 0.2 to 0.7 eV under the highest, and with nitrogen can put it further. Its conduction edge passes over up to as many empty levels that are spread over fewer than ten atoms.", "run_times": ["r²SCAN and HSE06 on the channel's crystal (8 atoms): 8 s on 16 vCPUs (Intel Xeon).", "melt, quench and vibrations of the glass with PET-MAD, 6 runs (91 atoms): 763 to 1,144 s each on 4 vCPUs (Intel Xeon).", "r²SCAN relaxation of the glass in the DFT code, 6 runs (91 atoms): 180 to 575 s each on 16 vCPUs (AMD EPYC, Intel Xeon).", "levels of the glass in the DFT code, once with HSE06 and twice with dielectric-dependent PBE0, 6 runs (91 atoms): 192 to 446 s each on 16 vCPUs (AMD EPYC, Intel Xeon).", "melt and quench of the insulator on the channel with PET-MAD, 10 runs (271 atoms): 751 to 9,684 s each on 16 vCPUs (AMD EPYC, Intel Xeon).", "r²SCAN relaxation of the stack in the DFT code, 10 runs (367 atoms): 260 to 487 s each on 16 vCPUs (AMD EPYC)."]}